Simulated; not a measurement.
{"formula": "Rb3Li3Sb2", "space_group": "R-3m", "property": "band gap", "method": {"name": "HSE06, without phonons or spin–orbit coupling, but for the values that name the coupling", "program": "dft", "known_error": "In our tests on 150 semiconductors to which it gave 1 to 4 eV, HSE06 missed the measured gap by 0.3 eV on average, and was up to about 1 eV too narrow in ionic ones."}, "notes": ["HSE06's band edges were sought on its k-mesh, at points where the ground state's bands lie at or near their edges, and where its own levels pointed to a narrower gap. So a place that symmetry doesn't fix is usually taken from those bands, and is only rough.", "The change that spin–orbit coupling makes to the gap is from HSE06 made self-consistent with it.", "In our tests on 16 gaps under 4 eV, HSE06 with the coupling was 0.2 eV narrower than measured on average, and it can be 1 eV narrower in an ionic crystal.", "Coordinates of k are in the reciprocal axes of the conventional cell."], "structure": {"cell": {"a": 6.43, "c": 23.896}, "sites": [["Rb", "3a", 0, 0, 0], ["Rb", "6c", 0, 0, 0.4002], ["Li", "9d", 0.5, 0, 0.5], ["Sb", "6c", 0, 0, 0.2473]], "relaxed_in": "r²SCAN+rVV10", "starting_structure": "a calculated one, made by putting other elements into a structure from the Materials Project or the Crystallography Open Database and relaxing it with the learned potential PET-OMat"}, "values": {"band_gap_eV": 1.63, "gap_type": "indirect", "valence_top_at": "near k = (0.17, 0.33, 1.33)", "conduction_bottom_at": "Γ", "least_direct_gap_eV": 1.84, "least_direct_gap_at": "Γ", "band_gap_with_spin_orbit_eV": 1.57, "least_direct_gap_with_spin_orbit_eV": 1.68}, "ground_state": {"method": "r²SCAN+rVV10", "program": "dft", "energy_above_hull_meV_per_atom": 42, "band_gap_eV": 1.46, "band_gap_with_spin_orbit_eV": 1.42, "magnetic_order": "none"}, "run_times": {"this_property": ["HSE06 single point with band energies, 2 runs (8 atoms): 14 s (16 k-points, bands at 2 k-points) and 25 s (108 k-points, bands at 3 k-points) on 16 vCPUs (Intel Xeon).", "HSE06+SOC single point with band energies (8 atoms, 16 k-points, bands at 2 k-points): 82 s on 16 vCPUs (Intel Xeon).", "Together these used 32 vCPU-minutes."]}}